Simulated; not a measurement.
{"formula": "Cs2RhO3", "space_group": "Cmcm", "property": "electric field gradients and quadrupole couplings", "method": {"name": "r²SCAN+rVV10", "program": "dft", "known_error": "In our tests on 74 crystals, none a known magnet or with a U, 83 quadrupole couplings lay typically 10% from the measured ones, but small ones can be far off, and in four salts with nearly degenerate d orbitals Fe's Mössbauer splittings were mostly 1.6 to 3 times too large."}, "notes": ["The gradients are for atoms at rest. Vzz is the tensor's principal value of largest size. A coupling is the size of eQVzz/h, for the isotope's tabulated quadrupole moment Q (Stone, IAEA, INDC(NDS)-0833, 2021). A site's number counts its element's sites in the structure's order.", "The gradients are those of the magnetic state, whose order, uneven filling of the orbitals or slight distortion can give a site a gradient or an asymmetry that the structure's symmetry forbids. Where it makes a site's atoms differ, the largest is given. An NQR line leaves out the hyperfine field of that order, which would split it.", "The remaining notes are on the crystal's structure and ground state.", "Without a U, the gap in r²SCAN+rVV10 of a compound with moments on an open d shell can be several times too narrow.", "r²SCAN+rVV10 can choose the wrong magnetic order, or give one to a crystal that really has none."], "caution": "Some of these results are doubtful; see the notes after them.", "structure": {"cell": {"a": 6.651, "b": 11.852, "c": 8.138}, "sites": [["Cs", "4a", 0, 0, 0], ["Cs", "4c", 0, 0.3266, 0.25], ["Rh", "4c", 0, 0.6674, 0.25], ["O", "4c", 0, 0.8198, 0.25], ["O", "8g", 0.2402, 0.6052, 0.25]], "relaxed_in": "r²SCAN+rVV10", "starting_structure": "a calculated one from the Alexandria database"}, "values": {"sites": {"Cs1": {"Vzz_1e21_V_per_m2": 8.71, "asymmetry": 0.87, "isotope": "133Cs", "quadrupole_coupling_size_MHz": 0.722, "highest_NQR_line_MHz": 0.142}, "Cs2": {"Vzz_1e21_V_per_m2": 7.09, "asymmetry": 0.38, "isotope": "133Cs", "quadrupole_coupling_size_MHz": 0.588, "highest_NQR_line_MHz": 0.124}, "Rh": {"Vzz_1e21_V_per_m2": -27.1, "asymmetry": 0.45}, "O1": {"Vzz_1e21_V_per_m2": -14.5, "asymmetry": 0.52, "Vzz_axis": "along c", "isotope": "17O", "quadrupole_coupling_size_MHz": 8.99, "highest_NQR_line_MHz": 2.57}, "O2": {"Vzz_1e21_V_per_m2": 5.71, "asymmetry": 0.54, "Vzz_axis": "at 15° to its shortest bond (to Rh)", "isotope": "17O", "quadrupole_coupling_size_MHz": 3.54, "highest_NQR_line_MHz": 1.01}}}, "ground_state": {"method": "r²SCAN+rVV10", "program": "dft", "energy_above_hull_meV_per_atom": 120, "magnetic_order": "antiferromagnetic", "kind_of_order_is_decided_in_this_method": false}, "notes_on_the_results": {"notes": ["By Löwdin's projections, O1's p orbital along the axis of Vzz holds 1.85 electrons, and the two across it 1.48 each on average; O2's p orbital along the axis of Vzz holds 1.47 electrons, and the two across it 1.65 each on average. These counts move charge from anions to cations, so they compare only between sites with like neighbours, and to about 0.03 electron. In our tests such counts followed large changes of a gradient, but not always those of about 10%.", "Where the asymmetry is near 1, Vzz's sign and axis say little.", "The remaining notes are on the crystal's structure and ground state.", "The crystal's relaxation began in space group P6_3/mmc with 12 atoms in the primitive cell, and didn't keep that symmetry.", "Learned potentials relaxed some other structures of this formula and put them higher, and DFT didn't calculate them, so one may still be lower.", "Against the structure on which the magnetic orders were first compared, the lowest one's relaxation strains the crystal by up to 2.0% and shifts atoms by up to 0.19 Å.", "The ground state leaves out spin–orbit coupling, which is strong on Rh, and can change or remove the moments, and with them the order and any gap."]}, "run_times": {"this_property": ["r²SCAN+rVV10 single point with electric field gradients (24 atoms, 72 k-points, spin-polarised): 1.8 min on 16 vCPUs (Intel Xeon).", "r²SCAN+rVV10 single point (24 atoms, 72 k-points, spin-polarised): 2.3 min on 16 vCPUs (Intel Xeon).", "Together these used 65 vCPU-minutes."]}}